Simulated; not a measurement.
{"formula": "Mg4As2O", "space_group": "I4/mmm", "property": "electric field gradients and quadrupole couplings", "method": {"name": "r²SCAN", "program": "dft", "known_error": "In our tests on 74 crystals, 83 quadrupole couplings of various elements lay typically 10% from the measured ones, and within 25% four times in five, though small ones can be far off."}, "notes": ["The gradients are for atoms at rest. Vzz is the tensor's principal value of largest size. A coupling is the size of eQVzz/h, for the isotope's tabulated quadrupole moment Q (Stone, IAEA, INDC(NDS)-0833, 2021). A site's number counts its element's sites in the structure's order.", "The remaining notes are on the crystal's structure and ground state.", "The gap in r²SCAN is typically 20 to 30% too narrow, by our tests."], "structure": {"cell": {"a": 4.089, "c": 13.769}, "sites": [["Mg", "4c", 0, 0.5, 0], ["Mg", "4e", 0, 0, 0.168], ["As", "4e", 0, 0, 0.3602], ["O", "2a", 0, 0, 0]], "relaxed_in": "r²SCAN", "starting_structure": "a guess, made by putting other elements into another crystal's structure, and relaxing or resizing it with learned potentials"}, "values": {"sites": {"Mg1": {"Vzz_1e21_V_per_m2": -2.2, "asymmetry": 0.0, "isotope": "25Mg", "quadrupole_coupling_size_MHz": 10.6, "highest_NQR_line_MHz": 3.17}, "Mg2": {"Vzz_1e21_V_per_m2": -1.09, "asymmetry": 0.0, "isotope": "25Mg", "quadrupole_coupling_size_MHz": 5.24, "highest_NQR_line_MHz": 1.57}, "As": {"Vzz_1e21_V_per_m2": -1.72, "asymmetry": 0.0, "Vzz_axis": "along c (towards a neighbouring Mg)", "isotope": "75As", "quadrupole_coupling_size_MHz": 12.9, "highest_NQR_line_MHz": 6.47}, "O": {"Vzz_1e21_V_per_m2": 0.86, "asymmetry": 0.0, "isotope": "17O", "quadrupole_coupling_size_MHz": 0.534, "highest_NQR_line_MHz": 0.16}}}, "ground_state": {"method": "r²SCAN", "program": "dft", "energy_above_hull_meV_per_atom": 88, "magnetic_order": "none"}, "notes_on_the_results": {"notes": ["By Löwdin's projections, As's p orbital along the axis of Vzz holds 1.68 electrons, and the two across it 1.69 each on average. These counts move charge from anions to cations, so they compare only between sites with like neighbours, and to about 0.03 electron. In our tests an imbalance of under 0.2 electron followed the gradient poorly."]}, "run_times": {"this_property": ["r²SCAN single point with electric field gradients (7 atoms, 400 k-points): 8 s on 4 vCPUs (AMD EPYC).", "r²SCAN single point (7 atoms, 400 k-points): 8 s on 4 vCPUs (AMD EPYC).", "Together these used 64 vCPU-seconds."]}}